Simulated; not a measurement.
{"formula": "Nb4AuGeC2", "space_group": "P-6m2", "property": "Mössbauer parameters", "of": {"nucleus": "197Au"}, "method": {"name": "r²SCAN", "program": "dft", "known_error": "Those of linear gold(I) were 11 to 38% too small, and those of square-planar gold(III) up to 1.9 mm/s off, most of all where the measured one is near zero."}, "notes": ["Spin–orbit coupling is left out, which can move the gradients at and beside Au. In our tests it moved some heavy elements' by next to nothing, and Bi's in Bi₂Se₃ by over half.", "The line was fitted to shifts from −1.47 to +2.45 mm/s, so one outside that range may be further off."], "structure": {"cell": {"a": 3.222, "c": 13.09}, "sites": [["Nb", "2g", 0, 0, 0.3473], ["Nb", "2h", "1/3", "2/3", 0.1698], ["Au", "1a", 0, 0, 0], ["Ge", "1d", "1/3", "2/3", 0.5], ["C", "2i", "2/3", "1/3", 0.2563]], "relaxed_in": "r²SCAN", "starting_structure": "a calculated one from the Open Quantum Materials Database"}, "values": {"sites": {"Au": {"isomer_shift_mm_per_s": null, "quadrupole_splitting_mm_per_s": -3.73, "Vzz_1e21_V_per_m2": -35.2, "asymmetry": 0, "Vzz_axis": "along c"}}}, "ground_state": {"method": "r²SCAN", "program": "dft", "energy_above_hull_meV_per_atom": 55, "magnetic_order": "none"}, "notes_on_the_results": {"notes": ["The parameters are for atoms at rest. Velocities are for the γ ray of 77.3 keV. The splitting has the sign of eQVzz, for the ground level's tabulated quadrupole moment Q of +547 mb (Stone, IAEA, INDC(NDS)-0833, 2021).", "At Au the isomer shift comes out as +4.85 mm/s.", "By Löwdin's projections in the DFT code, Au's d orbitals hold 9.56 electrons, and dxy + dx²−y² − (dxz + dyz)/2 − dz² is +0.08, with z along the axis of Vzz. These counts move charge from anions to cations, so they compare only between sites with like neighbours, and to about 0.03 electron. A positive imbalance makes Vzz more positive, but uneven p orbitals, which aren't counted, often outweigh it.", "The isomer shift is against a source in Pt, from the density at the nucleus by a straight line that is fitted to the measured shifts of 12 sites. It misses those by nearly a fifth of their range, so the shift isn't given as a value."]}, "run_times": {"this_property": ["r²SCAN single point with electric field gradients (8 atoms, 4,375 k-points): 76 s on 4 vCPUs (Intel Xeon).", "r²SCAN single point with electric field gradients on a coarser k-mesh as a check (8 atoms, 2,000 k-points): 67 s on 4 vCPUs (Intel Xeon).", "r²SCAN single point (8 atoms, 900 k-points): 23 s on 4 vCPUs (AMD EPYC).", "Together these used 11 vCPU-minutes."]}}